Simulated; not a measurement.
{"formula": "Hf2ZrSi", "space_group": "Cmcm", "property": "relaxed structure and formation energy", "method": {"name": "r²SCAN", "program": "dft", "known_error": "On alloys and other crystals with few anions or none in our tests, it missed measured formation enthalpies by 0.05 eV per atom and volumes by 1.5% on average. Its competing phases and elements may have used any of our builds. Put on one zero, their energies agreed within 0.13 meV per atom in nine of ten, but about one magnetic run in fifty ended in another state."}, "notes": ["A learned potential took the relaxation's first steps, and DFT finished it. No distortion of lower symmetry was looked for, except any that an order of spins or orbitals brings, so the crystal may be unstable against one.", "The values with spin–orbit coupling rest on a further run, with no atom moved. All the others leave it out.", "The hull is built from a list of measured and predicted phases of these elements, in the same method. Most of those were relaxed by a learned potential and then loosely by DFT, which in a few left the potential's cell as it was.", "In our tests the cohesive energies of 22 transition metals missed by 0.4 eV per atom on average, and a compound carries its elements' errors in proportion.", "The states at the Fermi level are averaged over about 0.1 eV.", "The formation energy is relative to hcp Hf, ω-Zr (lower in r²SCAN than its usual form) and diamond Si.", "Our list of phases has no other structure of this formula, so none was compared."], "values": {"formation_energy_eV_per_atom": -0.536, "energy_above_hull_meV_per_atom": 70, "cohesive_energy_eV_per_atom": 6.31, "band_gap_eV": 0.0, "states_at_fermi_level_per_eV_per_atom": 0.71, "unenhanced_sommerfeld_coefficient_mJ_per_K2_per_mol_of_atoms": 1.66, "density_g_per_cm3": 9.75, "volume_Å3_per_atom": 20.29, "magnetic_order": "none", "formation_energy_with_spin_orbit_eV_per_atom": -0.539, "band_gap_with_spin_orbit_eV": 0.0, "states_at_fermi_level_with_spin_orbit_per_eV_per_atom": 0.72, "dimensions_of_bonding": 3, "is_polar": false, "nearest_neighbours_Å": {"Hf–Si": 2.72, "Zr–Si": 2.81}, "neighbours": {"Hf": "3 Si (2 at 2.72 and 1 at 2.81 Å), 6 Hf at 3.04 to 3.62 Å and 5 Zr (2 at 3.16, 2 at 3.29 and 1 at 3.65 Å)", "Zr": "3 Si (2 at 2.81 and 1 at 3.20 Å, the nearest two 80° apart), 10 Hf (4 at 3.16, 4 at 3.29 and 2 at 3.65 Å) and 2 Zr at 3.62 Å", "Si": "6 Hf (4 at 2.72 and 2 at 2.81 Å) and 3 Zr (2 at 2.81 and 1 at 3.20 Å)"}, "shortest_distances_of_other_pairs_Å": {"Si–Si": 3.62}, "lowest_mixture_of_other_formulas": [{"formula": "Hf2Si", "space_group": "I4/mcm", "share_of_atoms": 0.375, "formation_energy_eV_per_atom": -0.789, "structure_is_from": "the Materials Project"}, {"formula": "Zr2Si", "space_group": "I4/mcm", "share_of_atoms": 0.375, "formation_energy_eV_per_atom": -0.827, "structure_is_from": "the Materials Project"}, {"formula": "Hf", "share_of_atoms": 0.25}], "energy_above_that_mixture_meV_per_atom": 70}, "structure": {"cell": {"a": 3.618, "b": 10.701, "c": 8.384}, "sites": [["Hf", "8f", 0, 0.1379, 0.044], ["Zr", "4c", 0, 0.438, 0.25], ["Si", "4c", 0, 0.7368, 0.25]], "relaxed_in": "r²SCAN", "before_relaxation": {"source": "a calculated one from the Alexandria database", "space_group": "Cmcm", "cell": {"a": 3.623, "b": 10.701, "c": 8.413}, "sites": [["Hf", "8f", 0, 0.1376, 0.0433], ["Zr", "4c", 0, 0.4382, 0.25], ["Si", "4c", 0, 0.7364, 0.25]]}}, "notes_on_the_results": {"notes": ["No lower state came from starting with parallel or opposed spins."]}, "run_times": {"relaxation_and_ground_state": ["The learned potential PET-MAD, first guess at the structure, which DFT may not use (8 atoms): 11 s on 4 vCPUs (AMD EPYC).", "r²SCAN single point, 8 runs (8 atoms): from 13 s (240 k-points, light settings) to 30 s (240 k-points, spin-polarised, light settings) on 4 vCPUs (AMD EPYC), summing to 2.8 min.", "r²SCAN single point, 4 runs (16 atoms, spin-polarised, light settings): from 14 s (120 k-points) to 25 s (150 k-points) on 16 vCPUs (AMD EPYC), summing to 76 s.", "r²SCAN relaxation (8 atoms, 240 k-points, 6 steps): 12 s on 16 vCPUs (AMD EPYC).", "r²SCAN single point with band energies (8 atoms, 288 k-points, bands at 235 k-points): 11 s on 16 vCPUs (AMD EPYC).", "r²SCAN single point with density of states (8 atoms, 108 k-points, 864-point k-mesh for the density of states): 26 s on 4 vCPUs (AMD EPYC).", "r²SCAN+SOC single point with density of states (8 atoms, 108 k-points, 864-point k-mesh for the density of states): 24 s on 16 vCPUs (AMD EPYC).", "Together these used 46 vCPU-minutes."]}}